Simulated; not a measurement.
{"title": "SbCl₃(g) → SbCl₂* + Cl*, at two bonded surface atoms (bare Si and bare Si) on otherwise H-covered Si(110)", "sort": "dissociative adsorption", "process": "epitaxy on Si from the vapour, or its doping, pretreatment or contamination", "equation": "SbCl₃(g) → SbCl₂* + Cl*", "surface": "H-covered Si(110): unreconstructed. Each dangling bond bears H, except at the reacting site. The site is two bonded surface atoms (Si and Si), which are bare. What it costs to uncover a site isn't counted. In the equation, * marks a group on the surface.", "molecules": ["antimony trichloride"], "series": [{"series": "dissociative adsorption, as the reaction changes (crystal: Si; face: (110); cover of the other sites: H; at two bonded surface atoms (bare Si and bare Si))", "what_changes": "the reaction", "here": "SbCl₃(g) → SbCl₂* + Cl*"}, {"series": "dissociative adsorption, as the face changes (reaction: SbCl₃(g) → SbCl₂* + Cl*; crystal: Si; cover of the other sites: H)", "what_changes": "the face", "here": "(110), at two bonded surface atoms (bare Si and bare Si)"}, {"series": "dissociative adsorption, as the crystal changes (reaction: SbCl₃(g) → SbCl₂* + Cl*; face: (110); cover of the other sites: H; site: two bonded surface atoms)", "what_changes": "the crystal", "here": "Si, at two bonded surface atoms (bare Si and bare Si)"}], "method": {"slab": "The slab has 5 atomic layers, and was built at the bulk's r²SCAN+rVV10 lattice constants. Its lowest layer is held, as is the underside's ending of H. The top's reconstruction and cover were chosen, and weren't tested against others. For this record DFT relaxed all but the 24 held atoms of the slab's 82 (Si₆₀H₂₂), in a periodic cell of 11.53 by 10.87 Å at 90° (1.25 nm²) that is 27.5 Å high.", "dft": "Plane-wave PAW DFT in our DFT code, with a cutoff of 510 eV (around which the plane waves fade out), a 2×2 mesh of k-points shifted from Γ by 0.5 and 0.5 of a step, Gaussian smearing of 0.02 eV and a dipole correction. Each gas is one molecule in a box, at the same cutoff. Structures were converged on r²SCAN+rVV10's own forces, to 0.03 eV/Å unless a doubt says otherwise, by our optimiser, in which a learned potential only chooses the next point. Each energy is then a single point with a search for lower electronic states, magnetic ones included. The values in HSE06-D3(BJ), rev-vdW-DF2 and RPBE are such single points on r²SCAN+rVV10's structures, and not those methods' own minima or saddles. RPBE has no dispersion term, so can put a state that dispersion binds, as it does a large adsorbed molecule, far too high. The values on a finer k-mesh are single points on the same structures. VASP 6.6.1 repeated r²SCAN+rVV10's single points, with its own PAW datasets and a cutoff of 600 eV.", "search": "Paths were searched with the potential PET-MAD (PET-MAD-S 1.6, learned from r²SCAN without spin), with D3(BJ) added. From 2 choices of reacting atoms it relaxed 109 poses with the bonds half made, tried to climb from 15 of them to saddles, and drove the bonds from 10 other starts, and found 7 paths, repeats included. One of the lowest paths was then tried in DFT. A lower path, or another reaction altogether, may exist. Any barrier between the gas and the path's start wasn't searched for in DFT.", "clusters": "A value “on a cluster” is the slab's in HSE06-D3(BJ), plus the named method's less HSE06-D3(BJ)'s on H12Cl3SbSi6, which is cut from each structure around the reacting atoms, with H on its 10 cut bonds. A gas is its own cluster. Those runs are our DFT code's, all-electron and scalar-relativistic, with the functionals in x2c-TZVPPall with added diffuse functions, and with no counterpoise correction. CCSD(T) is on restricted Hartree–Fock orbitals, with a frozen core and frozen natural orbitals, in x2c-TZVPPall, and MP2 adds the step to x2c-QZVPPall with diffuse functions, without extrapolating. Whatever the cluster leaves out, such as most of a molecule's binding by dispersion, stays the hybrid's. As a test of the cut, the change from r²SCAN+rVV10 to HSE06-D3(BJ) in the reaction energy differs by 0.11 eV between cluster and slab, or 4% of that value.", "zero_point_terms": "They are harmonic, from the vibrations of 12 atoms at and around the reacting bonds, with all the others held. Each is for r²SCAN+rVV10's own states, and needn't suit a method whose value is between others."}, "known_errors": ["This sort of step missed our check against measurements. Against 3 measured activation energies of hydrides' and HCl's sticking on Si(001) and Ge(001), with zero-point terms added and the lowest of our mechanisms for each, r²SCAN+rVV10 was off by 0.33 eV on average (98% of their mean size), and too low in each. On the same structures the error was 0.26 eV (77%) in HSE06-D3(BJ), 0.21 eV (62%) in rev-vdW-DF2, 0.19 eV (57%) in RPBE. An apparent activation energy of sticking is only a rough measure of the saddle's energy from the gas.", "In 94 random steps of this kind, a second search with two to four times the tries found a path more than 0.1 eV lower, or one with no barrier, in 6, where barriers averaged 1.0 eV. Six slower ones hadn't ended, and neither search can find a mechanism that wasn't among its routes.", "On our structures, mostly of non-metals, VASP's single points repeated 133 of r²SCAN+rVV10's barriers to 0.008 eV on average (1% of their mean size), and 159 reaction energies to 0.012 eV (1%). A finer k-mesh moved such values by under 0.01 eV on average (under 1%), and by 0.17 eV at most.", "Energies are electronic ones, extrapolated to no smearing, with no zero-point, thermal or entropy terms and no spin–orbit coupling. They hold for this slab and coverage, and the slab's size wasn't varied for this case."], "reacting_bonds": {"site_and_mechanism": "SbCl₂ goes to a surface Si atom and Cl to the other", "bonds_to_form": ["Sb83–Si2", "Cl84–Si5"], "bonds_to_break": ["Sb83–Cl84"]}, "outcome": "No barrier was found along this path. DFT followed it downhill to the reacted state. It starts 0.30 eV below the reactants apart, with the gas's nearest atom 3.6 Å from one of the surface's.", "values": [{"quantity": "barrier from the path's start to its end", "definition": "No saddle was found, in r²SCAN+rVV10. The other methods didn't test that.", "eV": {"r²SCAN+rVV10": 0.0}}, {"quantity": "reaction energy", "definition": "The energy of the path's end less that of the reactants apart. It's negative where the step releases energy. The product is the minimum in which this path ends, and may not be the lowest.", "eV": {"r²SCAN+rVV10": -2.9, "CCSD(T) on a cluster": -3.1, "HSE06-D3(BJ)": -3.17, "rev-vdW-DF2": -2.67, "RPBE": -1.67, "ωB97M-V on a cluster": -3.1, "r²SCAN+rVV10 on a finer k-mesh": -2.9, "r²SCAN+rVV10 in VASP": -2.93}, "agreement": "The slab's 3 methods with dispersion agree on the sign, and span 0.50 eV, or 17% of r²SCAN+rVV10's value. RPBE, without dispersion, has the same sign as r²SCAN+rVV10.", "zero_point_term_to_add_eV": {"r²SCAN+rVV10": 0.05}}], "states": {"about": "All of these are r²SCAN+rVV10's, unless a key names another method. An atom's number is its place in the cell, and a bonded neighbour is any atom within about 1.3 times the sum of the covalent radii, which at a saddle can be a mere contact. Energies count from the surface before the step, with any arriving gas far away. Stiff vibrations are the harmonic ones above 1300 cm⁻¹, of the atoms around the reacting bonds alone. Bader's charges are left out where their basins were doubtful, and on a slab with covalent bonds between like atoms, where their signs can mislead. Löwdin's are on another scale, and are too positive by the electrons that their orbitals miss, as their mean shows. A slab's gap and edges are those of the whole thin slab at its k-points, surface states and underside included, so they aren't the material's own. Those points omit Γ, so they can overstate even the slab's gap, and serve only to compare states. Where a molecule has no bound empty level, its LUMO is a state of its box. The dipole is the whole cell's, and is positive where its positive end is on top.", "in_order": [{"state": "the surface before the step", "is": "a minimum", "stiff_vibrations_per_cm": [2136, 2160], "bonded_neighbours_Å": {"Si2": "Si5 2.28, Si4 2.37, Si14 2.41", "Si5": "Si2 2.28, Si17 2.32, Si3 2.34"}, "loewdin_charges_e": {"Si2": -0.14, "Si5": 0.22, "mean of all atoms": 0.04}, "gap_eV": {"r²SCAN+rVV10": 1.0, "HSE06-D3(BJ)": 1.41}, "band_edges_from_the_vacuum_eV": {"r²SCAN+rVV10": {"highest_filled": -5.14, "lowest_empty": -4.15}, "HSE06-D3(BJ)": {"highest_filled": -5.35, "lowest_empty": -3.94}}, "dipole_e_Å": -0.07}, {"state": "the arriving gas", "is": "a molecule of SbCl₃", "lengths_Å": {"Sb83–Cl84": 2.34}, "bonded_neighbours_Å": {"Sb83": "Cl85 2.34, Cl84 2.34, Cl86 2.34", "Cl84": "Sb83 2.34"}, "loewdin_charges_e": {"Sb83": 1.09, "Cl84": -0.29, "mean of all atoms": 0.05}, "homo_lumo_gap_eV": {"r²SCAN+rVV10": 5.18, "HSE06-D3(BJ)": 5.82}}, {"state": "the path's start", "is": "no minimum, but the point from which DFT's free relaxation began, as the potential's search placed it", "energy_eV": -0.3, "lengths_Å": {"Sb83–Si2": 4.07, "Cl84–Si5": 4.24, "Sb83–Cl84": 2.35}}, {"state": "the path's end", "is": "a minimum", "energy_eV": -2.9, "lengths_Å": {"Sb83–Si2": 2.68, "Cl84–Si5": 2.08, "Sb83–Cl84": 4.58}, "stiff_vibrations_per_cm": [2176, 2182], "bonded_neighbours_Å": {"Si2": "Si5 2.35, Si4 2.35, Si14 2.36, Sb83 2.68", "Si5": "Cl84 2.08, Si3 2.35, Si2 2.35, Si17 2.36", "Sb83": "Cl85 2.37, Cl86 2.37, Si2 2.68", "Cl84": "Si5 2.08"}, "loewdin_charges_e": {"Si2": -0.04, "Si5": 0.38, "Sb83": 0.78, "Cl84": -0.23, "mean of all atoms": 0.04}, "gap_eV": {"r²SCAN+rVV10": 2.02, "HSE06-D3(BJ)": 2.46}, "dipole_e_Å": -0.42}]}, "structures": {"about": "Positions in Å of the reacting groups and the atoms that hold them, with the vacuum along +z. The slab is periodic in its plane, so two bonded atoms may be printed a cell apart. The minima and saddles are r²SCAN+rVV10's.", "the path's start": "Si2 3.75 1.17 15.21; Si3 7.64 1.34 14.83; Si4 1.95 2.68 14.87; Si5 5.56 2.35 14.48; Si14 3.89 0.05 13.07; Si17 5.73 4.12 12.97; Sb83 3.68 1.67 19.25; Cl84 5.75 2.65 18.71; Cl85 4.17 1.19 21.49; Cl86 2.51 3.67 19.64", "the path's end": "Si2 3.84 1.33 14.92; Si3 7.72 1.34 14.88; Si4 1.93 2.70 14.91; Si5 5.78 2.66 14.88; Si14 3.85 0.00 12.98; Si17 5.76 4.07 12.98; Sb83 3.78 -0.18 17.14; Cl84 5.76 3.91 16.54; Cl85 5.69 0.74 18.19; Cl86 2.16 1.20 18.20"}, "run_times": ["relaxations with the learned potential PET-MAD and D3(BJ) (82 atoms): 29 s on 8 vCPUs (AMD EPYC).", "search for the step's paths with the learned potential PET-MAD and D3(BJ) (86 atoms): 1,573 s on 16 vCPUs (AMD EPYC).", "r²SCAN+rVV10 relaxation in our DFT code, with the learned potential PET-MAD choosing the steps, 3 runs (82 to 86 atoms): 39 to 186 s each on 16 vCPUs (AMD EPYC).", "r²SCAN+rVV10 single point in our DFT code, with a search for lower electronic states, 7 runs (82 to 86 atoms): 81 to 247 s each on 16 vCPUs (AMD EPYC).", "r²SCAN+rVV10 relaxation of a molecule in our DFT code, with the learned potential PET-MAD choosing the steps (4 atoms): 27 s on 8 vCPUs (Intel Xeon).", "r²SCAN+rVV10 single point of a molecule in our DFT code, with a search for lower electronic states, 2 runs (4 atoms): 25 to 29 s each on 8 vCPUs (AMD EPYC).", "r²SCAN+rVV10 search for saddles and their ends in our DFT code, with the learned potential PET-MAD choosing the steps (86 atoms): 296 s on 16 vCPUs (AMD EPYC).", "rev-vdW-DF2 single point of a molecule in our DFT code, with a search for lower electronic states (4 atoms): 31 s on 8 vCPUs (Intel Xeon).", "RPBE single point of a molecule in our DFT code, with a search for lower electronic states (4 atoms): 16 s on 8 vCPUs (Intel Xeon).", "HSE06-D3(BJ) single point of a molecule in our DFT code, with a search for lower electronic states (4 atoms): 40 s on 8 vCPUs (Intel Xeon).", "rev-vdW-DF2 single point in our DFT code, with a search for lower electronic states, 2 runs (82 to 86 atoms): 45 to 52 s each on 16 vCPUs (AMD EPYC).", "RPBE single point in our DFT code, with a search for lower electronic states, 2 runs (82 to 86 atoms): 38 to 50 s each on 16 vCPUs (AMD EPYC).", "HSE06-D3(BJ) single point in our DFT code, with a search for lower electronic states, 2 runs (82 to 86 atoms): 13 to 17 s each on one H200.", "r²SCAN+rVV10 force constants by finite differences in our DFT code, 2 runs (82 to 86 atoms): 237 to 1,264 s each on 16 vCPUs (AMD EPYC, Intel Xeon).", "r²SCAN+rVV10 force constants by finite differences in our DFT code (4 atoms): 115 s on 8 vCPUs (Intel Xeon).", "single points of a molecule or a capped cluster in HSE06-D3(BJ), ωB97M-V, r²SCAN+rVV10, in a triple-zeta basis, in our DFT code, 3 runs (4 to 22 atoms): 8 to 53 s each on 8 vCPUs (AMD EPYC, Intel Xeon).", "CCSD(T) of a molecule or a capped cluster in a triple-zeta basis, with MP2 in a quadruple-zeta one, in our DFT code (18 atoms): 57 s on 16 vCPUs (AMD EPYC).", "CCSD(T) of a molecule or a capped cluster in a triple-zeta basis, with MP2 in a quadruple-zeta one, in our DFT code (4 atoms): 24 s on 8 vCPUs (Intel Xeon).", "CCSD(T) of a molecule or a capped cluster in a triple-zeta basis, with MP2 in a quadruple-zeta one, in our DFT code (22 atoms): 84 s on 32 vCPUs (AMD EPYC)."]}